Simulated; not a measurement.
{"formula": "NpSnCl6", "space_group": "R-3", "property": "orbital make-up of the electronic states", "method": {"name": "r²SCAN+U (U = 1 eV on Np), with Löwdin's projections of the states", "program": "dft", "known_error": "We haven't tested it with a U on an f shell, and without a U another choice of orbitals often changes a share by 10 to 60% of itself, and typically moves a centre by 0.1 eV, or by 0.3 for an early metal's d and 0.7 for a metal's p."}, "notes": ["The DFT code projects the states on free atoms' orbitals, made orthogonal by Löwdin's method, and our own script averages over energy, so counts and shares are approximate.", "A shell's centre is the mean energy of the middle 80% of its filled states, over all its element's atoms, and its marks are the means around their 10% and 90% points. Its count includes its share of the bonds, so a formally empty shell has one too.", "Energies are from the valence-band top, and states are counted down to −12 eV, or −17 for Np 6d, Sn 5s, Sn 5p and Cl 3p. A shell may have gaps between its marks, so its centre is a mean and needn't be a level. Weight in a distant band can pull a mark far out, and the centre too.", "The U lowers the filled states of the shell that it acts on and raises the empty ones, so these figures depend on its size.", "In reality the 5f states of Np are much changed by spin–orbit coupling and by correlation, which are left out, so their figures are only a rough guide.", "The shares of the highest filled and the lowest empty state are means over any states that are degenerate with them. Those within 0.3 eV can differ, since a flatter band nearby can outweigh that state.", "The rest of the states lies in shells that aren't named, such as most elements' outer s, or in no orbital, as between the atoms. Most metals' empty p shells aren't projected on, so their neighbours' counts and shares take in part of that weight.", "The d shell of Np is wide enough to take in part of the neighbours' states, so its weight in the filled states can be too high.", "These states are calculated without spin–orbit coupling, which would split Sn 5p.", "The remaining notes are on the crystal's structure and ground state.", "The ground state's moments on neptunium are the spins alone, without the orbital moments that spin–orbit coupling brings. The real moments on neptunium, and their order, may be quite different, or they may vanish.", "r²SCAN+U can choose the wrong magnetic order, or give one to a crystal that really has none."], "caution": "The crystal's structure or ground state is in some doubt; see the notes after the results.", "values": {"filled_shells": {"Np 6d": {"electrons_per_atom": 2.1, "centre_eV": null, "lower_mark_eV": null, "upper_mark_eV": -2.0}, "Np 5f": {"electrons_per_atom": 3.8, "centre_eV": -1.51, "lower_mark_eV": -2.5, "upper_mark_eV": -0.8}, "Sn 5s": {"electrons_per_atom": 1.9, "centre_eV": -4.43, "lower_mark_eV": -7.0, "upper_mark_eV": -0.2}, "Sn 5p": {"electrons_per_atom": 1.2, "centre_eV": null, "lower_mark_eV": null, "upper_mark_eV": -2.4}, "Cl 3p": {"electrons_per_atom": 5.3, "centre_eV": -2.33, "lower_mark_eV": -3.7, "upper_mark_eV": -1.3}}, "shares_within_0.3_eV_of_the_valence_band_top_percent": {"Cl 3p": 57, "Sn 5s": 28, "Np 5f": 10, "Np 6d": 2, "the rest": 3}, "shares_within_0.3_eV_of_the_conduction_band_bottom_percent": {"Np 5f": 84, "Cl 3p": 13, "Sn 5p": 1, "the rest": 2}, "shares_of_the_highest_filled_state_percent": {"Cl 3p": 48, "Np 5f": 26, "Sn 5s": 24, "the rest": 2}, "shares_of_the_lowest_empty_state_percent": {"Np 5f": 87, "Cl 3p": 7, "Sn 5p": 4, "the rest": 3}, "other_spins_edge_below_the_valence_band_top_eV": 0.16, "other_spins_edge_above_the_conduction_band_bottom_eV": 0.82, "top_and_bottom_have_opposite_spins": false}, "structure": {"cell": {"a": 6.683, "c": 18.792}, "sites": [["Np", "3a", 0, 0, 0], ["Sn", "3b", 0, 0, 0.5], ["Cl", "18f", 0.0112, 0.3261, 0.9195]], "relaxed_in": "r²SCAN+U (U = 1 eV on Np)", "starting_structure": "a calculated one from the Open Quantum Materials Database"}, "ground_state": {"method": "r²SCAN+U", "program": "dft", "energy_above_hull_meV_per_atom": 74, "magnetic_order": "ferromagnetic", "kind_of_order_is_decided_in_this_method": false}, "notes_on_the_results": {"notes": ["Part of Np 6d lies far down, among the s bands, which pull its lower mark down to −14.7 eV, and can pull its centre too, which comes out at −5.17 eV, so neither is given as a value.", "Part of Sn 5p lies far down, among the s bands, which pull its lower mark down to −14.4 eV, and can pull its centre too, which comes out at −4.91 eV, so neither is given as a value.", "The remaining notes are on the crystal's structure and ground state.", "The magnetic order is undecided, since the lowest states are too close to rank with confidence.", "The gap depends on the order: in r²SCAN+U and on the same k-points, another state, with opposed spins and no net moment, has a gap that is 0.08 eV wider.", "The electrons with a U may settle in several states, and this is the lowest that a search found in this cell."]}, "run_times": {"this_property": ["r²SCAN+U single point with density of states (8 atoms, 5×5×5 k-mesh, 10×10×10 k-mesh for the density of states, spin-polarised): 18 s on 16 vCPUs (AMD EPYC)."]}}